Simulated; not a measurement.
{"formula": "SrCu4In2", "space_group": "I4/mcm", "property": "relaxed structure and formation energy", "method": {"name": "r²SCAN", "program": "dft", "known_error": "On alloys and other crystals with few anions or none in our tests, it missed measured formation enthalpies by 0.05 eV per atom and volumes by 1.5% on average. Its competing phases and elements may have used any of our builds. Put on one zero, their energies agreed within 0.13 meV per atom in nine of ten, but about one magnetic run in fifty ended in another state."}, "notes": ["A learned potential took the relaxation's first steps, and DFT finished it. No distortion of lower symmetry was looked for, except any that an order of spins or orbitals brings, so the crystal may be unstable against one.", "The hull is built from a list of measured and predicted phases of these elements, in the same method. Most of those were relaxed by a learned potential and then loosely by DFT, which in a few left the potential's cell as it was.", "In our tests the cohesive energies of 22 transition metals missed by 0.4 eV per atom on average, and a compound carries its elements' errors in proportion.", "The states at the Fermi level are averaged over about 0.1 eV.", "The formation energy is relative to fcc Sr (ferromagnetic in r²SCAN, unlike the real metal; the moments lower that metal by about 8 meV per Sr atom), fcc Cu and tetragonal In.", "Our list of phases has no other structure of this formula, so none was compared."], "values": {"formation_energy_eV_per_atom": -0.188, "energy_above_hull_meV_per_atom": 79, "cohesive_energy_eV_per_atom": 3.35, "band_gap_eV": 0.0, "states_at_fermi_level_per_eV_per_atom": 0.45, "unenhanced_sommerfeld_coefficient_mJ_per_K2_per_mol_of_atoms": 1.05, "density_g_per_cm3": 7.31, "volume_Å3_per_atom": 18.54, "magnetic_order": "none", "dimensions_of_bonding": 3, "is_polar": false, "nearest_neighbours_Å": {"Cu–Cu": 2.49, "Cu–In": 2.64, "Sr–Cu": 3.28}, "neighbours": {"Sr": "8 Cu at 3.28 Å, 8 In at 3.59 Å and 2 Sr at 3.97 Å", "Cu": "5 Cu (3 at 2.49 to 2.51, 1 at 2.86 and 1 at 3.21 Å), 4 In (1 at 2.64, 2 at 2.73 and 1 at 2.77 Å) and 2 Sr at 3.28 Å", "In": "8 Cu (2 at 2.64, 4 at 2.73 and 2 at 2.77 Å) and 4 Sr at 3.59 Å"}, "shortest_distances_of_other_pairs_Å": {"In–In": 3.93}, "lowest_mixture_of_other_formulas": [{"formula": "Cu", "share_of_atoms": 0.571}, {"formula": "SrIn2", "space_group": "P6_3/mmc", "share_of_atoms": 0.429, "formation_energy_eV_per_atom": -0.621, "structure_is_from": "the Materials Project"}], "energy_above_that_mixture_meV_per_atom": 79}, "structure": {"cell": {"a": 8.083, "c": 7.945}, "sites": [["Sr", "4a", 0, 0, 0.25], ["Cu", "16l", 0.1249, 0.6249, 0.1579], ["In", "8h", 0.3282, 0.8282, 0]], "relaxed_in": "r²SCAN", "before_relaxation": {"source": "a calculated one from the Alexandria database", "space_group": "I4/mcm", "cell": {"a": 8.177, "c": 8.006}, "sites": [["Sr", "4a", 0, 0, 0.25], ["Cu", "16l", 0.127, 0.627, 0.1589], ["In", "8h", 0.3294, 0.8294, 0]]}}, "notes_on_the_results": {"notes": ["No lower state came from starting with parallel spins."]}, "run_times": {"relaxation_and_ground_state": ["The learned potential PET-MAD, first guess at the structure, which DFT may not use (14 atoms): 8 s on 4 vCPUs (AMD EPYC).", "r²SCAN single point, 5 runs (14 atoms): from 10 s (5×5×5 k-mesh, light settings) to 25 s (7×7×7 k-mesh) on 4 vCPUs (Intel Xeon), summing to 88 s.", "r²SCAN relaxation (14 atoms, 192 k-points, 5 steps): 13 s on 16 vCPUs (Intel Xeon).", "r²SCAN single point with band energies (14 atoms, 192 k-points, bands at 84 k-points): 19 s on 16 vCPUs (Intel Xeon).", "Together these used 15 vCPU-minutes."]}}